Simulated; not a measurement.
{"formula": "Nd3Si2O8Cl", "space_group": "Pnma", "property": "effective masses", "method": {"name": "r²SCAN without spin–orbit coupling or phonons, as the bare bands' conductivity masses, averaged over each edge's carriers at 300 K", "program": "Our DFT code and BoltzTraP2 26.3.1"}, "notes": ["A carrier's mass is the harmonic mean over directions.", "The distance to the next band is the least at one k-point, among the states within 0.1 eV of the edge.", "Real 4f levels, which are left out, can lie within the gap, and then take the place of a band edge.", "Values are capped at 50 mₑ. A heavier mass is only rough, and the interpolation's noise can make it far too light.", "Coordinates of k are in the reciprocal axes of the conventional cell.", "The remaining notes are on the crystal's structure and ground state.", "Nd is calculated as trivalent, with its 4f electrons held in the core, so their moment and levels are left out. Its PAW file is pslibrary's, regenerated with an added f projector that was set by agreement with VASP.", "The gap in r²SCAN is usually too narrow, but the 4f levels that are left out, above all Pr's and Tb's, can really lie inside a wide gap, and make the real one narrower still."], "caution": "Some of these results are doubtful; see the notes after them.", "structure": {"cell": {"a": 7.132, "b": 18.228, "c": 6.329}, "sites": [["Nd", "4c", 0.1939, 0.25, 0.1182], ["Nd", "8d", 0.0232, 0.5912, 0.3739], ["Si", "8d", 0.0321, 0.6, 0.8785], ["O", "8d", 0.0172, 0.5313, 0.7178], ["O", "8d", 0.0448, 0.6736, 0.724], ["O", "8d", 0.152, 0.1185, 0.9726], ["O", "8d", 0.2022, 0.5954, 0.0465], ["Cl", "4c", 0.4425, 0.25, 0.7583]], "relaxed_in": "r²SCAN", "starting_structure": "a measured one from the Crystallography Open Database"}, "values": {"electron_mass_mₑ": 1.1, "electron_masses_by_direction_mₑ": {"along c": 0.8, "along a": 0.81, "along b": 7.2}, "electron_density_of_states_mass_mₑ": 1.4, "effective_density_of_conduction_states_at_300_K_per_cm3": 4.1e+19, "conduction_bottom_at": "Γ", "distance_to_the_next_conduction_band_eV": 0.0, "hole_mass_mₑ": 3.1, "hole_masses_by_direction_mₑ": {"along a": 1.5, "along c": 3.7, "along b": "over 50"}, "hole_density_of_states_mass_mₑ": 6.0, "effective_density_of_valence_states_at_300_K_per_cm3": 3.7e+20, "valence_top_at": "zone-boundary point k = (0, 0.5, 0.5)", "distance_to_the_next_valence_band_eV": 0.0}, "ground_state": {"method": "r²SCAN", "program": "our DFT code", "energy_above_hull_meV_per_atom": 0, "magnetic_order_without_4f_moments": "none"}, "notes_on_the_results": {"notes": ["Holes, whose edge lies at the zone-boundary point k = (0, 0.5, 0.5): 1.47 mₑ along a, 3.72 along c and 52 along b, with a harmonic mean of 3.10. Their density-of-states mass, with all bands and valleys, is 5.99 mₑ. Two bands meet at the edge, to within 5 meV."], "on_the_method": {"known_error": "We have no test on bands as narrow as its holes', whose masses depend strongly on the functional, and whose real carriers often hop as small polarons."}}, "run_times": {"this_property": ["Our DFT code, r²SCAN single point with band energies, 5 runs (56 atoms, 12 k-points): from 22 s (bands at 22 k-points) to 2.4 min (bands at 320 k-points) on 16 vCPUs (AMD EPYC), summing to 7.4 min.", "BoltzTraP2, band interpolation and Boltzmann transport (56 atoms, 12 bands, 280 irreducible k-points): 4 s on 4 vCPUs (AMD EPYC).", "Together these used 2.0 vCPU-hours."]}}